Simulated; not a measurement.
{"formula": "Nb2Mn3Ru", "space_group": "C2", "property": "relaxed structure and formation energy", "method": {"name": "r²SCAN", "program": "dft", "known_error": "On magnetic metals in our tests, it missed measured formation enthalpies by 0.08 eV per atom and volumes by 2% on average. Its competing phases and elements may have used any of our builds. Put on one zero, their energies agreed within 0.13 meV per atom in nine of ten, but about one magnetic run in fifty ended in another state."}, "notes": ["A learned potential took the relaxation's first steps, and DFT finished it. No distortion of lower symmetry was looked for, except any that an order of spins or orbitals brings, so the crystal may be unstable against one.", "The hull is built from a list of measured and predicted phases of these elements, in the same method. Most of those were relaxed by a learned potential and then loosely by DFT, which in a few left the potential's cell as it was.", "In our tests the cohesive energies of 22 transition metals missed by 0.4 eV per atom on average, and a compound carries its elements' errors in proportion.", "The states at the Fermi level are averaged over about 0.1 eV.", "A label such as Mn1 counts that element's sites, in the structure's order.", "The formation energy is relative to bcc Nb, antiferromagnetic δ-Mn (lower in r²SCAN than its usual form) and hcp Ru.", "A non-collinear magnetic order, of which none was calculated, may be lower.", "r²SCAN can give a metal moments that are too large, or that the real one lacks, and can choose the wrong order.", "r²SCAN's large moments on Mn made several metals' volumes over 5% too large in our tests."], "values": {"formation_energy_eV_per_atom": -0.116, "energy_above_hull_meV_per_atom": 31, "cohesive_energy_eV_per_atom": 4.92, "band_gap_eV": 0.0, "states_at_fermi_level_per_eV_per_atom": 1.04, "unenhanced_sommerfeld_coefficient_mJ_per_K2_per_mol_of_atoms": 2.46, "density_g_per_cm3": 8.41, "volume_Å3_per_atom": 14.86, "magnetic_order": "antiferromagnetic", "kind_of_order_is_decided_in_this_method": true, "net_moment_μB_per_formula_unit": 0.0, "dimensions_of_bonding": 3, "is_polar": true, "nearest_neighbours_Å": {"Mn–Mn": 2.43, "Mn–Ru": 2.51, "Nb–Ru": 2.83}, "neighbours": {"Nb": "3 Ru (1 at 2.83, 1 at 2.96 and 1 at 2.99 Å), 9 Mn at 2.89 to 3.02 Å and 4 Nb (1 at 3.05, 2 at 3.07 and 1 at 3.08 Å)", "Mn1": "4 Mn (2 at 2.43 and 2 at 2.57 Å), 2 Ru at 2.51 Å and 6 Nb (2 at 2.89, 2 at 2.94 and 2 at 3.00 Å) [icosahedron]", "Mn2": "4 Mn (1 at 2.43, 2 at 2.48 and 1 at 2.57 Å), 2 Ru at 2.52 and 2.53 Å and 6 Nb at 2.90 to 3.02 Å [icosahedron]", "Ru": "6 Mn (2 at 2.51, 2 at 2.52 and 2 at 2.53 Å) and 6 Nb (2 at 2.83, 2 at 2.96 and 2 at 2.99 Å) [icosahedron]"}, "lowest_mixture_of_other_formulas": [{"formula": "Nb3Ru", "space_group": "P4/mmm", "share_of_atoms": 0.444, "formation_energy_eV_per_atom": -0.247, "structure_is_from": "OQMD"}, {"formula": "Mn", "share_of_atoms": 0.333}, {"formula": "Mn3Ru", "space_group": "P4/mmm", "share_of_atoms": 0.222, "formation_energy_eV_per_atom": -0.151, "structure_is_from": "our own calculations"}], "energy_above_that_mixture_meV_per_atom": 27}, "structure": {"cell": {"a": 8.688, "b": 4.955, "c": 5.026, "beta": 124.52}, "sites": [["Nb", "4c", 0.1229, 0, 0.3721], ["Mn", "2a", 0, 0.5059, 0], ["Mn", "4c", 0.2458, 0.2691, 0.0036], ["Ru", "2b", 0, 0.5183, 0.5]], "relaxed_in": "r²SCAN", "before_relaxation": {"source": "a calculated one from the Alexandria database", "space_group": "C2/m", "cell": {"a": 8.382, "b": 4.908, "c": 5.01, "beta": 124.56}, "sites": [["Nb", "4i", 0.378, 0, 0.6323], ["Mn", "2a", 0, 0, 0], ["Mn", "4e", 0.25, 0.25, 0], ["Ru", "2c", 0, 0, 0.5]]}}, "notes_on_the_results": {"notes": ["The crystal's relaxation began in space group C2/m with 6 atoms in the primitive cell, and didn't keep that symmetry.", "The crystal lies 31 meV per atom above another structure of this formula, one from OQMD in space group P6_3/mmc. That structure has a formation energy of −0.147 eV per atom and 14.8 Å³ per atom, and is listed with 12 atoms in its primitive cell. On its own mesh of k-points, that structure's gap is zero in r²SCAN.", "The starting and relaxed structures are both distorted forms of one more symmetric crystal, but about different axes of it. So the two cells' axes are turned against each other, and their lengths and sites can't be compared one by one. The given structure, and any values by direction, are those of one domain of that distortion. A mixture of domains, or warmth, could average the distortion out."]}, "run_times": {"relaxation_and_ground_state": ["The learned potential PET-OMat, first guess at the structure, which DFT may not use (6 atoms): 9 s on 4 vCPUs (AMD EPYC).", "r²SCAN single point, 2 runs (6 atoms, spin-polarised): 16 s (8×8×8 k-mesh, light settings) and 18 s (5×5×5 k-mesh) on 4 vCPUs (AMD EPYC).", "r²SCAN relaxation, 7 runs: from 12 s (6 atoms, 432 k-points, 7 steps) to 74 s (12 atoms, 256 k-points, spin-polarised, 8 steps) on 16 vCPUs, summing to 3.7 min.", "r²SCAN single point, 5 runs: from 5 s (6 atoms, 8×8×8 k-mesh, light settings) to 20 s (6 atoms, 1,024 k-points, spin-polarised) on 4 vCPUs, summing to 64 s.", "r²SCAN single point, 11 runs (spin-polarised): from 8 s (12 atoms, 256 k-points, light settings) to 27 s (12 atoms, 500 k-points) on 16 vCPUs, summing to 2.8 min.", "r²SCAN single point with band energies (12 atoms, 500 k-points, bands at 356 k-points, spin-polarised): 67 s on 16 vCPUs (AMD EPYC).", "Together these used 2.1 vCPU-hours."]}}